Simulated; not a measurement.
{"formula": "Ba2Zn4Sn3Bi", "space_group": "P-4m2", "property": "orbital make-up of the electronic states", "method": {"name": "r²SCAN, with Löwdin's projections of the states", "program": "our DFT code", "known_error": "In our tests on 61 crystals, our DFT code and VASP agreed within 0.05 eV on a centre and 1 point on a share nine times in ten, but another choice of orbitals often changes a share by 10 to 60% of itself, and typically moves a centre by 0.1 eV, or by 0.3 for an early metal's d and 0.7 for a metal's p."}, "notes": ["Our DFT code projects the states on free atoms' orbitals, made orthogonal by Löwdin's method, and our own script averages over energy, so counts and shares are approximate.", "A shell's centre is the mean energy of the middle 80% of its filled states, over all its element's atoms, and its marks are the means around their 10% and 90% points. Its count includes its share of the bonds, so a formally empty shell has one too.", "In our tests against measurement (in arXiv:1505.05245 and arXiv:2007.11150), r²SCAN put the d states of Zn and Cd 1.6 to 3.2 eV too high.", "Energies are from the Fermi level, and states are counted down to −17 eV. A shell may have gaps between its marks, so its centre is a mean and needn't be a level. Weight in a distant band can pull a mark far out, and the centre too.", "Densities of states are of both spins, and are converged to about 5%, except beside narrow peaks and in dips. Those at the Fermi level are averaged over about 0.1 eV, so beside a steep edge they take in its tail.", "The rest of the states lies in shells that aren't named, such as most elements' outer s, or in no orbital, as between the atoms. Most metals' empty p shells aren't projected on, so their neighbours' counts and shares take in part of that weight.", "The empty d shell of Ba is projected on for the shares, and not for the counts.", "The d shell of Ba is wide enough to take in part of the neighbours' states, so its weight at the Fermi level can be too high.", "These states are calculated without spin–orbit coupling, which would split Ba 5p, Bi 6p and Sn 5p.", "The remaining notes are on the crystal's structure and ground state.", "r²SCAN puts grey tin, the reference for Sn, about 0.1 eV per atom too far below white tin, the metal (against the real difference in Mehl et al., arXiv:2010.07168). So a metal's formation energy can be about 0.1 eV too high for each Sn atom, as our fit to measured intermetallics also finds, with a wide scatter. That changes its energy above the hull only where elemental Sn is a competing phase."], "values": {"filled_shells": {"Ba 5p": {"electrons_per_atom": 6.0, "centre_eV": -14.08, "lower_mark_eV": -14.2, "upper_mark_eV": -13.7}, "Zn 3d": {"electrons_per_atom": 10.0, "centre_eV": -7.65, "lower_mark_eV": -7.9, "upper_mark_eV": -7.4}, "Sn 5s": {"electrons_per_atom": 1.7, "centre_eV": -7.41, "lower_mark_eV": -9.0, "upper_mark_eV": -3.2}, "Sn 5p": {"electrons_per_atom": 3.8, "centre_eV": -2.44, "lower_mark_eV": -5.9, "upper_mark_eV": -0.6}, "Bi 6s": {"electrons_per_atom": 1.9, "centre_eV": -11.17, "lower_mark_eV": -12.1, "upper_mark_eV": -5.2}, "Bi 6p": {"electrons_per_atom": 4.0, "centre_eV": -3.05, "lower_mark_eV": -6.9, "upper_mark_eV": -0.9}}, "states_at_the_fermi_level_per_eV_per_atom": 0.2, "mean_states_per_eV_per_atom_in_ranges_from_the_fermi_level": {"−1.5 to 0 eV": 0.39, "−0.3 to 0 eV": 0.24, "0 to 0.3 eV": 0.19, "0 to 1.5 eV": 0.34}, "shares_at_the_fermi_level_percent": {"Sn 5p": 50, "Bi 6p": 14, "Ba 5d": 14, "Sn 5s": 3, "Bi 6s": 2, "Zn 3d": 1, "the rest": 17}, "states_at_the_fermi_level_per_eV_per_atom_of_its_element": {"Ba 5d": 0.14, "Zn 3d": 0.006, "Sn 5s": 0.019, "Sn 5p": 0.33, "Bi 6s": 0.032, "Bi 6p": 0.27}}, "structure": {"cell": {"a": 4.871, "c": 11.118}, "sites": [["Ba", "2g", 0, 0.5, 0.2379], ["Zn", "1a", 0, 0, 0], ["Zn", "1b", 0.5, 0.5, 0], ["Zn", "2g", 0, 0.5, 0.6367], ["Sn", "1c", 0.5, 0.5, 0.5], ["Sn", "2g", 0, 0.5, 0.8753], ["Bi", "1d", 0, 0, 0.5]], "relaxed_in": "r²SCAN", "starting_structure": "a calculated one from the Alexandria database"}, "ground_state": {"method": "r²SCAN", "program": "our DFT code", "energy_above_hull_meV_per_atom": 17, "magnetic_order": "none"}, "notes_on_the_results": {"notes": ["Within 1.5 eV of the Fermi level the density of states, per eV and atom and averaged over about 0.1 eV, is highest (0.72) at +1.40 eV. Within 1.5 eV of the Fermi level it is lowest (0.17) at +0.20 eV."]}, "run_times": {"this_property": ["Our DFT code, r²SCAN single point with density of states, 2 runs (10 atoms, 196 k-points, 1,176-point k-mesh for the density of states): 26 to 35 s each on 16 vCPUs (AMD EPYC).", "Of these, the runs added for the analysis of the shells (methods run: r²SCAN) used 9.3 vCPU-minutes.", "Of these, the runs added for the analysis of the Fermi level (methods run: r²SCAN) used 6.9 vCPU-minutes.", "A calculation may also rest on runs that weren't added for it."]}}